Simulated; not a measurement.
{"step": "CH2C* → CH2* + C*", "face": "D0₂₃-ZrAl₃(110)", "about": "Part of a network of reactions for the thermal atomic layer deposition of ZrAl3 on itself. The slab was cut from the crystal at rev-vdW-DF2's lattice (a = 4.007, c = 17.296 Å), and is 8.6 Å thick, with its lowest 57% of atoms held and Al outermost. In rev-vdW-DF2 it had the lowest surface energy of 26 endings of 5 low-index faces that aren't polar, each in its smallest cell, at chemical potentials midway between those of the film's equilibria with its two neighbouring solids. In rev-vdW-DF2's tests of this slab with Cl, CO and an adatom, a finer k-mesh than the energies' moved an energy of adsorption by up to 0.03 eV (1.9%), a wider cell (where the site was the same) by 0.01 eV (0.7%), and more held layers by 0.05 eV (3.6%), where the percentages are of those energies' mean size. The film is taken to be this form of the crystal, though it may grow in another, or be amorphous.", "method": "Plane-wave PAW DFT in our DFT code. rev-vdW-DF2 made the structures and vibrations, from starts that learned potentials proposed, and r²SCAN+rVV10, optB88-vdW and RPBE are single points on those structures. optB88-vdW is close kin to rev-vdW-DF2, so their agreement shows little, and RPBE has no dispersion, so it binds large fragments too weakly. A star marks what is adsorbed. Each fragment is alone in its cell on a clean face, where a film that grows is crowded and rough. Energies are electronic, with no zero-point energy unless they say so. The slab is Al66Zr18, with its lowest 48 atoms held, in a cell of 1.47 nm² by 25 Å, with a dipole correction. Its k-mesh is 2×2 shifted for structures and 3×3 shifted for energies, which are extrapolated from a Gaussian smearing of 0.2 eV. Each energy had a search for lower electronic states. rev-vdW-DF2's also tested for a magnet, and the other methods have spin only where it found one. Wavenumbers are with the slab held still, so by the reduced mass the stretch of a bond to one of its atoms is too low, by up to about half where that atom is much the lighter. Reactants and products are each at their lowest found, and apart, from runs that aren't among those timed here. Atoms count as bonded within 1.22 times the sum of their covalent radii plus 0.1 Å, and hollows of different stacking aren't told apart.", "search": "The learned potential PET-MAD began 18 scans and 40 guesses with the bonds half made, and refined the lowest, which it also tried at 24 other places. Another learned potential climbed from 32 copies of the lowest tops. DFT tried 3 of the lowest paths, and a lower one may exist. Moves between sites and conformers are taken to be faster than the step. One calculator jumped between all these structures, which is the likely cause of any warning on its trajectory's energy.", "known_errors": ["Against 15 barriers of small molecules on Ru, Rh, Ir and NiAl, derived from measurements (three are those of functionals that match molecular beams, one of them RPBE), the mean absolute error was 0.41 eV (46% of the mean size) in rev-vdW-DF2, 0.50 (55%) in r²SCAN+rVV10, 0.35 (39%) in optB88-vdW and 0.16 (18%) in RPBE. On average rev-vdW-DF2 put the 7 from the gas 0.56 eV (77%) too low, the 5 splittings on the surface 0.29 eV (31%) too low and the 3 recombinations 0.28 eV (22%) too high. In rev-vdW-DF2, 29 differences between them of over 0.2 eV (0.87 on average) were 58% off, and 86% had the right sign. So rev-vdW-DF2 missed our pass mark (0.2 eV and 25%, with differences under 50% off and 85% right in sign). RPBE met it. Trends between faces are barely tested. No measured case had a halogen, a precursor or a large ligand, or was on Mo or a silicide.", "A random 162 steps were searched again on PET-MAD alone, about three times as hard and from another seed. In rev-vdW-DF2 its top was over 0.1 eV lower (about 14% of a typical barrier) in 24, and that much higher in 11. Only 10 of the lower ones were converged saddles that lead to the products, and those were at most 0.5 eV lower.", "As a test of the program alone, VASP made r²SCAN+rVV10 single points on the same structures for 1099 steps of smaller fragments without spin. Its barriers differed from our DFT code's by a mean 0.004 eV (0.6% of their mean size), and by at most 0.03."], "outcome": "The top is a saddle that was converged on DFT's forces, with a negative curvature along its mode. DFT relaxations from its two sides gave the structures before and after it. Those could stop at 0.05 eV/Å, so either may be a shelf and no true minimum.", "top_above_the_reactants_eV": {"rev-vdW-DF2": 1.62, "r²SCAN+rVV10": 1.64, "optB88-vdW": 1.59, "RPBE": 1.63, "range": "0.05 eV, 3% of their mean size (0.05 eV without RPBE)"}, "reaction_energy_eV": {"rev-vdW-DF2": 0.14, "r²SCAN+rVV10": 0.05, "optB88-vdW": 0.02, "RPBE": 0.13, "range": "0.12 eV, of values near zero (0.12 eV without RPBE)", "signs": "too near zero to tell"}, "rates": {"about": "By transition-state theory, at kT/h over the highest in free energy of the top and the two sides, with no tunnelling, diffusion or count of equivalent paths. Where two fragments meet, a constant is per site, and is to be multiplied by both coverages. The adsorbate's atoms vibrate harmonically on a rigid slab, with imaginary modes and those under 50 cm⁻¹ raised to that, which understates the entropy of what is loosely bound.", "°C": [200, 300, 400], "forward": {"rev-vdW-DF2_zero_point_change_to_the_top_eV": -0.09, "rev-vdW-DF2_prefactor_over_the_top_at_300_°C_per_s": "6.3e+12", "log10_rate_constant_per_s": {"rev-vdW-DF2": [-3.5, -0.6, 1.5], "r²SCAN+rVV10": [-3.8, -0.8, 1.3], "optB88-vdW": [-3.3, -0.4, 1.6], "RPBE": [-3.7, -0.7, 1.3], "range": [0.5, 0.4, 0.3], "range_without_RPBE": [0.5, 0.4, 0.3]}}, "backward": {"rev-vdW-DF2_zero_point_change_to_the_top_eV": -0.04, "rev-vdW-DF2_prefactor_over_the_top_at_300_°C_per_s": "4.9e+12", "log10_rate_constant_per_s": {"rev-vdW-DF2": [-2.7, 0.0, 1.9], "r²SCAN+rVV10": [-3.9, -0.9, 1.1], "optB88-vdW": [-3.7, -0.8, 1.2], "RPBE": [-3.0, -0.2, 1.7], "range": [1.2, 0.9, 0.8], "range_without_RPBE": [1.2, 0.9, 0.8]}}}, "in_rev-vdW-DF2": {"apart": {"CH2C*": "C to 2 Al and 1 Zr; C to 1 Zr", "CH2*": "C to 2 Al", "C*": "C to 2 Al and 2 Zr"}, "along_the_path": {"before": {"eV_against_the_top_on_the_structures_mesh": -1.23, "parting_C1–C2_Å": 1.47, "bonded": "C to 3 Al and 1 Zr; C to 1 Al"}, "top": {"eV_against_the_top_on_the_structures_mesh": 0.0, "parting_C1–C2_Å": 2.17, "bonded": "C to 3 Al and 1 Zr; C to 2 Al"}, "after": {"eV_against_the_top_on_the_structures_mesh": -1.22, "parting_C1–C2_Å": 3.21, "bonded": "C to 3 Al and 1 Zr; C to 2 Al"}}, "at_the_top": {"bonds_to_the_slab_Å": {"C1–Al(s)": [2.03, 2.04, 2.06], "C1–Zr(s)": [2.23], "C2–Al(s)": [2.04, 2.1]}, "own_bonds_Å": {"C2–H3": 1.09, "C2–H4": 1.11}, "bader_charge_e": -3.14, "bader_charges_e": {"C1": -2.12, "C2": -1.1, "H3": 0.06, "H4": 0.01}, "work_function_eV": {"clean": 4.21, "with_it": 4.1}, "d_band_centre_of_the_bonded_atoms_when_clean_eV": 1.24, "largest_move_of_a_slab_atom_Å": 0.39, "wavenumbers_cm-1": "463i 301 354 401 435 470 546 734 812 1308 2852 3031", "structure_Å": "C1 0.00 0.00 0.04; C2 -0.06 1.79 1.27; H3 0.89 1.38 1.63; H4 -0.74 1.81 2.16; Zr(s) -1.22 -1.09 -1.48; Al(s) 1.01 0.93 -1.45; Al(s) -1.67 1.20 0.06; Al(s) 1.32 -1.55 -0.09; Al(s) 0.42 3.39 0.09"}}, "run_times": ["a search for a fragment's poses with the learned potential PET-MAD (88 atoms): 153 s on 16 vCPUs (Intel Xeon).", "a search for a step's saddles with the learned potential PET-MAD (88 atoms): 732 s on 16 vCPUs (AMD EPYC).", "rev-vdW-DF2 search for a saddle and its ends in our DFT code, with the learned potential PET-MAD choosing the steps (88 atoms): 683 s on 16 vCPUs (AMD EPYC).", "rev-vdW-DF2 relaxation of a slab in our DFT code (84 atoms): 34 s on 16 vCPUs (Intel Xeon).", "rev-vdW-DF2 single point on a slab in our DFT code, with a search for lower electronic states, 3 runs (84 to 88 atoms): 63 to 272 s each on 16 vCPUs (AMD EPYC, Intel Xeon).", "r²SCAN+rVV10 single point on a slab in our DFT code, with a search for lower electronic states, 2 runs (84 to 88 atoms): 99 to 216 s each on 16 vCPUs (AMD EPYC, Intel Xeon).", "optB88-vdW single point on a slab in our DFT code, with a search for lower electronic states, 2 runs (84 to 88 atoms): 47 to 56 s each on 16 vCPUs (AMD EPYC).", "RPBE single point on a slab in our DFT code, with a search for lower electronic states, 2 runs (84 to 88 atoms): 28 to 31 s each on 16 vCPUs (AMD EPYC).", "searches for saddles and their ends with a learned potential, and not DFT (88 atoms): 12 s on one shared H100.", "rev-vdW-DF2 force constants of an adsorbate by finite differences in our DFT code (88 atoms): 391 s on 16 vCPUs (AMD EPYC)."]}